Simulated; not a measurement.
{"formula": "Zr4AsP2", "space_group": "Cmcm", "property": "orbital make-up of the electronic states", "method": {"name": "r²SCAN, with Löwdin's projections of the states", "program": "our DFT code", "known_error": "In our tests on 61 crystals, our DFT code and VASP agreed within 0.05 eV on a centre and 1 point on a share nine times in ten, but another choice of orbitals often changes a share by 10 to 60% of itself, and typically moves a centre by 0.1 eV, or by 0.3 for an early metal's d and 0.7 for a metal's p."}, "notes": ["Our DFT code projects the states on free atoms' orbitals, made orthogonal by Löwdin's method, and our own script averages over energy, so counts and shares are approximate.", "A shell's centre is the mean energy of the middle 80% of its filled states, over all its element's atoms, and its marks are the means around their 10% and 90% points. Its count includes its share of the bonds, so a formally empty shell has one too.", "Energies are from the Fermi level, and states are counted down to −17 eV. A shell may have gaps between its marks, so its centre is a mean and needn't be a level. Weight in a distant band can pull a mark far out, and the centre too.", "Densities of states are of both spins, and are converged to about 5%, except beside narrow peaks and in dips. Those at the Fermi level are averaged over about 0.1 eV, so beside a steep edge they take in its tail.", "The rest of the states lies in shells that aren't named, such as most elements' outer s, or in no orbital, as between the atoms. Most metals' empty p shells aren't projected on, so their neighbours' counts and shares take in part of that weight."], "values": {"filled_shells": {"Zr 4d": {"electrons_per_atom": 3.2, "centre_eV": -2.72, "lower_mark_eV": null, "upper_mark_eV": -0.5}, "As 4s": {"electrons_per_atom": 1.5, "centre_eV": -11.83, "lower_mark_eV": -12.3, "upper_mark_eV": -10.9}, "As 4p": {"electrons_per_atom": 3.8, "centre_eV": -3.92, "lower_mark_eV": -5.3, "upper_mark_eV": -2.8}, "P 3p": {"electrons_per_atom": 3.7, "centre_eV": -4.24, "lower_mark_eV": -5.6, "upper_mark_eV": -3.0}}, "states_at_the_fermi_level_per_eV_per_atom": 0.58, "mean_states_per_eV_per_atom_in_ranges_from_the_fermi_level": {"−1.5 to 0 eV": 0.52, "−0.3 to 0 eV": 0.47, "0 to 0.3 eV": 0.53, "0 to 1.5 eV": 0.64}, "shares_at_the_fermi_level_percent": {"Zr 4d": 85, "P 3p": 5, "As 4p": 2, "the rest": 7}, "states_at_the_fermi_level_per_eV_per_atom_of_its_element": {"Zr 4d": 0.86, "As 4s": 0.011, "As 4p": 0.092, "P 3p": 0.1}}, "structure": {"cell": {"a": 3.742, "b": 11.979, "c": 12.361}, "sites": [["Zr", "4a", 0, 0, 0], ["Zr", "4c", 0, 0.4418, 0.25], ["Zr", "8f", 0, 0.2719, 0.6201], ["As", "4c", 0, 0.1052, 0.25], ["P", "8f", 0, 0.3632, 0.0624]], "relaxed_in": "r²SCAN", "starting_structure": "a calculated one from the Alexandria database"}, "ground_state": {"method": "r²SCAN", "program": "our DFT code", "energy_above_hull_meV_per_atom": 100, "magnetic_order": "none"}, "notes_on_the_results": {"notes": ["Part of Zr 4d lies far down, among the s bands, which pull its lower mark down to −7.3 eV, so that isn't given as a value.", "Within 1.5 eV of the Fermi level the density of states, per eV and atom and averaged over about 0.1 eV, is highest (0.82) at +1.45 eV. Within 1.5 eV of the Fermi level it is lowest (0.36) at −0.25 eV."]}, "run_times": {"this_property": ["Our DFT code, r²SCAN single point with density of states (14 atoms, 300 k-points, 1,944-point k-mesh for the density of states): 1.8 min on 16 vCPUs (Intel Xeon)."]}}